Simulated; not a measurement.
{"material": "amorphous SiO₂/largely crystalline HfO₂ with an oxide layer of 75% Al and 25% Ce", "family": "dipole layers between amorphous silica and largely crystalline hafnia", "design": {"dopant": "Al", "codopant": "Ce", "share": 25}, "added_cations_1e14_per_cm2": {"Al": 5.44, "Ce": 1.81}, "method": "Learned potentials made this structure. NEP89 quenched the two films, and PET-MAD relaxed them, and then, with every mass set to 25 u, melted the middle of the stack at 5000 K, held it at 3200 K for 4.5 ps, cooled it to 1400 K in 9 ps and then to 100 K, and relaxed it. r²SCAN at 500 eV (PAW, Γ point, dipole correction) then relaxed it for up to 12 steps, towards 0.12 eV/Å. Atoms tagged 0 stayed where the potentials put them, and those tagged 2 moved as one body. The undoped stacks' and crystalline oxides' values were calculated beforehand in the DFT code, with the same PAW files. A threshold shift is the vacuum step of a blank, which is the same stack with a layer of HfO₂, less this stack's.", "check_against_measurements": "This method missed its check: for six elements, differences between mean shifts were 0.32 V off, where 0.25 was allowed and predicting no change gives 0.44. That supports a large change's direction, and not its size. The other quantities are unchecked. Measured with Al alone, in other stacks: +40 mV for each 10¹⁴/cm² (Suarez-Segovia et al., IEEE Electron Device Letters), and +0.12 V for 0.56 nm of its oxide (Zheng et al., IEEE Transactions on Electron Devices, 2022). No measured shift was compared for Ce.", "limits": "There is no silicon channel, gate metal or fixed charge, and the layer was put at the interface by hand. The potentials have no explicit long-range electrostatics. PET-MAD's energies favour large dipoles more than r²SCAN's do, so it probably exaggerates differences between layers. The slab's free faces can set its gap. The melt's height is fixed by an assumed volume for each oxide, which the added thickness mostly repeats.", "note": "This is one small glass. Its step scatters from glass to glass by 0.6 to 1.2 V, depending on the layer, so only the mean of many is a prediction. A state's shares are as the DFT code divides it among the atoms, and another division would give other shares.", "zero_of_the_shifts": "The blank only adds HfO₂ to HfO₂, which should shift nothing, yet its vacuum step lies 0.26 ± 0.05 V from that of the stack with no layer, for an unknown cause. So the zero of these shifts is unsure by about that much, and those from the blank were mostly more negative than the measured ones. This layer's mean shift is negative from the blank and positive from the stack with no layer, so the calculation doesn't show which way it moves a threshold.", "threshold_shift_of_all_cells_V": {"mean": -0.021, "standard_error": 0.073, "cells": 122, "mean_from_the_stack_with_no_layer": 0.248}, "r2SCAN": {"vacuum_step_hafnia_less_silica_eV": -1.746, "slab_gap_eV": 1.152, "highest_filled_state_shares": {"Si": 0.01, "O": 0.89, "Hf": 0.02, "Al": 0.0, "Ce": 0.08}, "lowest_empty_state_shares": {"Si": 0.0, "O": 0.04, "Hf": 0.0, "Al": 0.0, "Ce": 0.96}, "threshold_shift_V": 0.141, "largest_force_left_eV_per_angstrom": 0.116, "dopants": {"Al": {"effective_coordination_number": 4.4, "oxygen_bond_angstrom": 1.807, "share_of_its_oxygens_on_Si": 0.48, "share_of_its_oxygens_on_Hf": 0.52}, "Ce": {"effective_coordination_number": 5.32, "oxygen_bond_angstrom": 2.257, "share_of_its_oxygens_on_Si": 0.45, "share_of_its_oxygens_on_Hf": 0.73}}, "Si_O_Si_bridges": 40, "oxygens_on_one_Si": 16, "O_O_bonds": 0}, "structure_from_the_learned_potentials": {"cell_angstrom": [10.5, 10.5, 29.0], "elements": "Si Si O O Si O O Si O Si Si Si O O O O Si Si O O O O Si O O O O O Si O Si O O O O O Si O Si O Si O O O O O O O O O Si O Si Si Si Si O Si O O O O O Si Si O O O O O O Si O Hf O Hf O O O O O O O O O Hf O Hf Hf O O O O O O Hf Hf O Hf Hf O O O O O O Hf Hf O Hf Hf Hf O O Hf O Hf O O Hf O Hf O O Hf Hf O Hf O O O O O O Hf O O O O Hf O Hf O O O O O O O O O Al Al O Al Ce O O Al O Ce O O Al Al", "tags": "011000010001101000101101010110100101011010111000000101110001111011010101222121111121211212211212111121122221112122212222222212112221112211221111111111111111111111111", "positions_angstrom": [[4.136, 7.156, 6.603], [6.9, 8.709, 12.231], [4.088, 7.715, 15.795], [8.192, 3.64, 8.921], [0.783, 10.255, 6.255], [3.46, 0.611, 9.287], [5.888, 6.121, 8.821], [3.826, 6.564, 11.941], [10.328, 5.417, 8.199], [1.398, 2.364, 6.748], [1.23, 7.497, 6.174], [6.914, 0.562, 15.652], [7.369, 7.486, 11.22], [1.045, 3.868, 6.324], [2.893, 2.755, 10.563], [9.166, 0.664, 9.12], [3.33, 0.616, 7.679], [4.938, 7.411, 9.218], [4.828, 6.421, 13.175], [4.761, 0.127, 7.14], [7.546, 2.313, 11.212], [8.616, 4.654, 11.529], [5.347, 4.935, 7.799], [6.842, 3.827, 13.237], [4.253, 4.158, 8.708], [8.157, 0.366, 14.55], [7.31, 9.97, 7.356], [1.091, 6.379, 10.264], [8.936, 7.998, 11.035], [4.71, 5.647, 6.483], [8.552, 3.382, 10.497], [0.608, 2.029, 8.129], [0.932, 1.259, 5.619], [1.096, 0.736, 10.36], [3.703, 7.352, 8.161], [3.408, 5.177, 11.167], [5.804, 9.42, 7.424], [5.42, 3.614, 10.955], [8.347, 4.479, 13.171], [8.168, 1.87, 6.974], [10.472, 1.533, 9.528], [9.794, 10.191, 6.851], [0.56, 3.653, 16.008], [5.338, 1.71, 12.754], [0.699, 5.248, 12.707], [0.265, 6.257, 5.73], [1.03, 7.616, 7.803], [5.348, 8.243, 6.356], [2.071, 10.156, 7.273], [5.714, 8.797, 8.928], [7.937, 3.423, 7.347], [10.045, 2.759, 10.468], [8.584, 0.428, 7.598], [2.659, 1.153, 10.576], [3.986, 3.936, 10.319], [0.966, 6.58, 11.881], [6.418, 3.913, 7.171], [10.377, 4.962, 6.637], [2.784, 7.264, 5.746], [4.474, 7.452, 10.74], [5.556, 9.515, 12.3], [7.481, 8.432, 13.725], [9.422, 3.414, 13.838], [0.256, 6.779, 8.968], [6.246, 2.812, 12.095], [2.146, 1.937, 17.878], [2.973, 2.084, 7.05], [9.485, 7.703, 9.537], [0.846, 8.879, 5.403], [8.459, 9.473, 11.791], [8.918, 4.305, 6.392], [0.034, 8.833, 16.279], [3.749, 0.241, 23.532], [10.369, 7.238, 22.069], [6.235, 1.989, 21.769], [9.14, 5.495, 19.428], [6.233, 5.488, 21.776], [7.038, 9.202, 19.236], [0.115, 10.291, 13.452], [0.455, 10.424, 16.107], [7.364, 2.054, 16.211], [5.004, 3.628, 19.631], [0.984, 8.987, 21.777], [3.011, 4.704, 14.58], [0.981, 5.489, 21.782], [1.116, 3.722, 18.058], [9.386, 8.421, 15.188], [2.456, 1.989, 23.161], [3.865, 9.558, 16.08], [8.998, 3.737, 23.537], [8.958, 1.994, 21.573], [10.091, 1.974, 17.825], [4.88, 9.172, 17.942], [3.711, 1.996, 21.577], [9.919, 0.234, 19.829], [10.369, 3.738, 22.066], [3.575, 1.944, 19.408], [7.916, 6.938, 18.837], [1.29, 4.022, 14.146], [8.887, 2.134, 19.451], [6.234, 8.988, 21.774], [10.116, 7.24, 20.05], [10.255, 3.709, 19.892], [3.71, 8.986, 21.58], [3.747, 3.738, 23.535], [8.956, 5.488, 21.581], [2.455, 5.487, 23.166], [3.459, 9.017, 19.445], [6.857, 7.034, 16.174], [8.909, 8.791, 19.499], [2.455, 8.987, 23.164], [0.937, 0.328, 18.225], [8.998, 0.241, 23.527], [8.996, 7.238, 23.539], [7.704, 8.987, 23.162], [5.17, 5.807, 17.924], [10.372, 0.239, 22.06], [6.556, 3.737, 23.587], [3.706, 5.488, 21.579], [7.706, 1.989, 23.157], [3.746, 7.238, 23.534], [5.122, 0.239, 22.062], [6.559, 0.24, 23.587], [1.306, 3.737, 23.593], [3.745, 5.479, 19.295], [7.704, 5.487, 23.164], [7.918, 3.938, 18.742], [6.212, 3.124, 17.782], [1.309, 0.239, 23.587], [1.306, 7.24, 23.597], [6.556, 7.239, 23.589], [2.374, 7.244, 12.349], [2.248, 0.211, 19.808], [2.485, 9.631, 17.569], [5.118, 3.738, 22.062], [8.958, 8.984, 21.579], [2.484, 3.77, 19.6], [4.852, 0.211, 19.968], [0.984, 1.99, 21.774], [5.119, 7.236, 22.063], [1.384, 2.075, 13.905], [6.185, 7.529, 18.011], [1.109, 7.651, 16.303], [2.421, 7.252, 19.055], [4.861, 7.32, 19.925], [6.971, 10.098, 16.928], [5.446, 0.18, 14.98], [2.983, 0.493, 12.025], [10.047, 9.025, 17.846], [3.112, 10.236, 14.308], [5.509, 3.941, 16.147], [1.48, 6.642, 17.662], [6.08, 0.081, 18.513], [0.059, 5.587, 18.033], [4.61, 0.216, 13.23], [9.786, 1.869, 15.335], [8.402, 5.821, 14.029], [2.534, 5.203, 17.524], [8.009, 7.237, 14.914], [4.899, 1.541, 17.844], [4.755, 5.66, 15.306], [7.161, 1.464, 18.953], [10.13, 7.557, 12.062], [9.054, 9.574, 13.659], [1.729, 0.418, 13.397]]}, "structure_after_r2SCAN": {"cell_angstrom": [10.5, 10.5, 29.0], "elements": "Si Si O O Si O O Si O Si Si Si O O O O Si Si O O O O Si O O O O O Si O Si O O O O O Si O Si O Si O O O O O O O O O Si O Si Si Si Si O Si O O O O O Si Si O O O O O O Si O Hf O Hf O O O O O O O O O Hf O Hf Hf O O O O O O Hf Hf O Hf Hf O O O O O O Hf Hf O Hf Hf Hf O O Hf O Hf O O Hf O Hf O O Hf Hf O Hf O O O O O O Hf O O O O Hf O Hf O O O O O O O O O Al Al O Al Ce O O Al O Ce O O Al Al", "tags": "011000010001101000101101010110100101011010111000000101110001111011010101222121111121211212211212111121122221112122212222222212112221112211221111111111111111111111111", "positions_angstrom": [[4.136, 7.156, 6.603], [6.949, 8.627, 12.148], [4.155, 7.266, 15.749], [8.192, 3.64, 8.921], [0.783, 10.255, 6.255], [3.46, 0.611, 9.287], [5.888, 6.121, 8.821], [3.818, 6.555, 11.898], [10.328, 5.417, 8.199], [1.398, 2.364, 6.748], [1.23, 7.497, 6.174], [7.168, 0.422, 15.409], [7.364, 7.376, 11.152], [1.045, 3.868, 6.324], [2.891, 2.742, 10.597], [9.166, 0.664, 9.12], [3.33, 0.616, 7.679], [4.938, 7.411, 9.218], [4.9, 6.411, 13.061], [4.761, 0.127, 7.14], [7.568, 2.298, 11.18], [8.652, 4.639, 11.478], [5.347, 4.935, 7.799], [6.887, 3.82, 13.194], [4.253, 4.158, 8.708], [8.378, 0.227, 14.274], [7.31, 9.97, 7.356], [1.107, 6.404, 10.256], [8.921, 7.893, 10.962], [4.71, 5.647, 6.483], [8.581, 3.359, 10.467], [0.608, 2.029, 8.129], [0.932, 1.259, 5.619], [1.111, 0.714, 10.36], [3.703, 7.352, 8.161], [3.397, 5.176, 11.125], [5.804, 9.42, 7.424], [5.413, 3.598, 10.958], [8.438, 4.381, 13.104], [8.168, 1.87, 6.974], [10.49, 1.509, 9.523], [9.794, 10.191, 6.851], [0.836, 3.493, 15.727], [5.408, 1.676, 12.747], [0.744, 5.179, 12.651], [0.265, 6.257, 5.73], [1.03, 7.616, 7.803], [5.348, 8.243, 6.356], [2.071, 10.156, 7.273], [5.714, 8.797, 8.928], [7.937, 3.423, 7.347], [10.072, 2.74, 10.462], [8.584, 0.428, 7.598], [2.671, 1.133, 10.574], [3.984, 3.92, 10.31], [0.972, 6.543, 11.872], [6.418, 3.913, 7.171], [10.377, 4.962, 6.637], [2.784, 7.264, 5.746], [4.419, 7.482, 10.714], [5.633, 9.455, 12.183], [7.576, 8.315, 13.614], [9.496, 3.254, 13.671], [0.256, 6.779, 8.968], [6.273, 2.79, 12.061], [2.506, 1.676, 17.571], [2.973, 2.084, 7.05], [9.47, 7.675, 9.475], [0.846, 8.879, 5.403], [8.482, 9.382, 11.656], [8.918, 4.305, 6.392], [0.335, 8.607, 15.967], [4.146, -0.033, 23.219], [10.766, 6.964, 21.756], [6.632, 1.715, 21.456], [9.604, 5.252, 19.102], [6.629, 5.214, 21.463], [7.417, 8.933, 18.938], [0.311, 9.992, 13.203], [0.79, 10.187, 15.794], [7.671, 1.92, 15.933], [5.376, 3.325, 19.462], [1.38, 8.713, 21.464], [3.277, 4.335, 14.168], [1.378, 5.215, 21.469], [1.515, 3.472, 17.728], [9.573, 8.255, 14.985], [2.853, 1.715, 22.848], [4.179, 9.152, 15.833], [9.394, 3.463, 23.224], [9.355, 1.72, 21.26], [10.445, 1.721, 17.497], [5.275, 8.909, 17.628], [4.108, 1.722, 21.264], [10.308, -0.015, 19.514], [10.765, 3.465, 21.753], [3.944, 1.663, 19.115], [8.378, 6.69, 18.471], [1.497, 3.804, 13.864], [9.261, 1.896, 19.137], [6.63, 8.714, 21.46], [10.524, 6.997, 19.742], [10.674, 3.45, 19.567], [4.106, 8.713, 21.267], [4.144, 3.464, 23.222], [9.352, 5.214, 21.268], [2.852, 5.213, 22.852], [3.832, 8.769, 19.139], [6.959, 6.891, 15.973], [9.301, 8.539, 19.192], [2.851, 8.713, 22.851], [1.294, 0.082, 17.906], [9.394, -0.033, 23.214], [9.393, 6.964, 23.226], [8.1, 8.713, 22.848], [5.76, 5.29, 17.836], [10.768, -0.035, 21.747], [6.953, 3.463, 23.274], [4.103, 5.214, 21.266], [8.102, 1.715, 22.844], [4.143, 6.964, 23.221], [5.518, -0.035, 21.75], [6.955, -0.034, 23.274], [1.703, 3.463, 23.28], [4.129, 5.184, 19.006], [8.1, 5.213, 22.851], [8.352, 3.71, 18.427], [6.523, 3.012, 17.595], [1.705, -0.034, 23.274], [1.703, 6.966, 23.284], [6.952, 6.965, 23.276], [2.37, 7.218, 12.366], [2.624, -0.052, 19.497], [2.828, 9.341, 17.287], [5.515, 3.464, 21.748], [9.354, 8.711, 21.266], [2.881, 3.521, 19.27], [5.237, -0.08, 19.657], [1.38, 1.716, 21.46], [5.515, 6.962, 21.75], [1.427, 1.826, 13.723], [6.541, 7.21, 17.889], [1.369, 7.389, 15.933], [2.857, 6.971, 18.691], [5.236, 7.053, 19.611], [7.386, 9.978, 16.671], [5.689, -0.025, 14.818], [3.093, 0.414, 11.96], [10.424, 8.792, 17.55], [3.313, 10.016, 14.184], [5.684, 3.607, 15.92], [1.964, 6.398, 17.244], [6.471, -0.143, 18.22], [0.547, 5.363, 17.741], [4.733, 0.142, 13.138], [9.964, 1.699, 15.114], [8.549, 5.683, 13.998], [2.997, 4.924, 17.155], [8.154, 7.138, 14.779], [5.278, 1.343, 17.607], [4.983, 5.312, 15.024], [7.514, 1.266, 18.709], [10.084, 7.465, 12.037], [9.233, 9.374, 13.442], [1.881, 0.162, 13.318]]}, "run_times": ["melt and quench of 2 cells with the learned potential PET-MAD, 64 runs (165 atoms): 2,062 to 5,563 s each on 4 vCPUs (AMD EPYC, Intel Xeon).", "r²SCAN relaxation, 128 runs (165 atoms): 349 to 7,947 s each on 16 vCPUs (AMD EPYC, Intel Xeon).", "HSE06 single point, 4 runs (165 atoms): 695 to 924 s each on 16 vCPUs (AMD EPYC)."]}